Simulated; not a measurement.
{"material": "amorphous SiO₂/largely crystalline HfO₂ with an oxide layer of 50% Be and 50% Ge", "family": "dipole layers between amorphous silica and largely crystalline hafnia", "design": {"dopant": "Be", "codopant": "Ge", "share": 50}, "added_cations_1e14_per_cm2": {"Be": 3.63, "Ge": 3.63}, "method": "Learned potentials made this structure. NEP89 quenched the two films, and PET-MAD relaxed them, and then, with every mass set to 25 u, melted the middle of the stack at 5000 K, held it at 3200 K for 4.5 ps, cooled it to 1400 K in 9 ps and then to 100 K, and relaxed it. r²SCAN at 500 eV (PAW, Γ point, dipole correction) then relaxed it for up to 12 steps, towards 0.12 eV/Å. Atoms tagged 0 stayed where the potentials put them, and those tagged 2 moved as one body. The undoped stacks' and crystalline oxides' values were calculated beforehand in the DFT code, with the same PAW files. A threshold shift is the vacuum step of a blank, which is the same stack with a layer of HfO₂, less this stack's.", "check_against_measurements": "This method missed its check: for six elements, differences between mean shifts were 0.32 V off, where 0.25 was allowed and predicting no change gives 0.44. That supports a large change's direction, and not its size. The other quantities are unchecked. No measured shift was compared for Be. No measured shift was compared for Ge.", "limits": "There is no silicon channel, gate metal or fixed charge, and the layer was put at the interface by hand. The potentials have no explicit long-range electrostatics. PET-MAD's energies favour large dipoles more than r²SCAN's do, so it probably exaggerates differences between layers. The slab's free faces can set its gap. The melt's height is fixed by an assumed volume for each oxide, which the added thickness mostly repeats.", "note": "This is one small glass. Its step scatters from glass to glass by 0.6 to 1.2 V, depending on the layer, so only the mean of many is a prediction. A state's shares are as the DFT code divides it among the atoms, and another division would give other shares.", "zero_of_the_shifts": "The blank only adds HfO₂ to HfO₂, which should shift nothing, yet its vacuum step lies 0.26 ± 0.05 V from that of the stack with no layer, for an unknown cause. So the zero of these shifts is unsure by about that much, and those from the blank were mostly more negative than the measured ones.", "threshold_shift_of_all_cells_V": {"mean": 0.158, "standard_error": 0.072, "cells": 126, "mean_from_the_stack_with_no_layer": 0.423}, "r2SCAN": {"vacuum_step_hafnia_less_silica_eV": -0.101, "slab_gap_eV": 2.839, "highest_filled_state_shares": {"Si": 0.0, "O": 0.96, "Hf": 0.04, "Ge": 0.0, "Be": 0.0}, "lowest_empty_state_shares": {"Si": 0.04, "O": 0.55, "Hf": 0.23, "Ge": 0.17, "Be": 0.01}, "threshold_shift_V": -1.5, "largest_force_left_eV_per_angstrom": 0.086, "dopants": {"Be": {"effective_coordination_number": 2.98, "oxygen_bond_angstrom": 1.568, "share_of_its_oxygens_on_Si": 0.46, "share_of_its_oxygens_on_Hf": 0.69}, "Ge": {"effective_coordination_number": 4.08, "oxygen_bond_angstrom": 1.767, "share_of_its_oxygens_on_Si": 0.33, "share_of_its_oxygens_on_Hf": 0.67}}, "Si_O_Si_bridges": 38, "oxygens_on_one_Si": 20, "O_O_bonds": 0}, "structure_from_the_learned_potentials": {"cell_angstrom": [10.5, 10.5, 28.0], "elements": "Si Si Si Si O Si O O O O O O O O Si O Si O O O O Si Si O Si O Si Si O Si O Si O O Si O O Si Si O Si O O O Si O Si O O O O O O O O Si O O O Si O O O O O O Si O O O Si O O O O Hf Hf Hf O O Hf O Hf O Hf O O Hf O O Hf Hf O O Hf Hf O O Hf Hf O O O O Hf O O Hf O Hf O O Hf O O O O O O O Hf O O O O Hf Hf O O O O O Hf Hf O O O O O O O O Hf Hf Ge Ge O O Ge O Be O Be Ge O O Be O O Be O O O O", "tags": "10110101010010101001100110010000001010010001110011011111001011010101111012222222211112211112212111111122111221212121221211121121221112221212222211111111111111111111", "positions_angstrom": [[1.996, 0.902, 12.942], [0.029, 0.477, 6.07], [7.535, 4.589, 18.165], [2.825, 1.419, 9.926], [0.359, 4.674, 5.431], [7.54, 3.223, 10.798], [9.82, 3.483, 7.453], [9.851, 5.668, 15.037], [0.684, 6.24, 7.64], [6.102, 10.137, 9.317], [0.181, 1.954, 5.418], [3.672, 9.9, 7.722], [10.157, 8.772, 11.863], [10.15, 7.222, 5.442], [4.796, 3.695, 9.38], [7.643, 7.976, 5.52], [10.387, 5.893, 8.993], [6.54, 6.491, 7.318], [8.519, 3.264, 5.15], [3.734, 0.046, 10.074], [7.936, 5.707, 19.26], [5.299, 6.483, 8.33], [2.772, 0.63, 7.121], [1.523, 4.612, 13.961], [7.277, 9.74, 10.374], [7.267, 3.893, 7.372], [9.726, 9.904, 8.591], [5.628, 3.42, 14.415], [4.418, 3.445, 7.821], [9.18, 8.419, 5.946], [9.658, 9.838, 5.271], [4.358, 3.107, 6.251], [4.987, 6.878, 5.239], [2.139, 1.494, 8.349], [0.362, 5.733, 13.797], [1.559, 10.446, 6.278], [2.004, 7.888, 11.078], [0.732, 6.16, 6.01], [6.57, 6.749, 5.73], [4.924, 7.949, 9.047], [3.713, 6.039, 5.902], [9.44, 8.628, 7.565], [3.912, 6.239, 7.506], [6.037, 3.09, 10.241], [4.594, 9.564, 9.036], [4.675, 4.36, 13.483], [8.556, 4.02, 8.327], [9.779, 0.637, 7.515], [3.252, 1.412, 13.889], [1.048, 7.307, 13.605], [2.232, 6.563, 5.509], [10.047, 5.615, 12.406], [5.232, 5.292, 9.447], [7.461, 8.144, 10.582], [8.466, 2.916, 9.508], [0.401, 8.81, 13.3], [7.074, 5.351, 5.079], [8.817, 5.601, 8.65], [3.601, 6.972, 13.152], [9.993, 3.36, 5.842], [0.338, 4.715, 9.991], [1.969, 1.28, 11.358], [3.708, 4.437, 5.554], [0.594, 9.559, 9.433], [3.584, 1.677, 6.162], [4.582, 3.063, 15.661], [7.146, 3.866, 5.748], [3.567, 2.876, 10.106], [10.162, 7.194, 9.954], [8.634, 10.284, 9.694], [0.592, 8.376, 10.545], [5.812, 2.971, 5.517], [8.848, 4.635, 17.149], [0.692, 6.7, 22.868], [7.695, 6.7, 22.861], [4.195, 0.081, 21.39], [5.944, 2.746, 22.491], [7.694, 0.083, 21.392], [5.944, 4.216, 21.098], [9.446, 6.745, 20.905], [9.443, 2.745, 22.497], [2.352, 4.248, 16.702], [2.125, 3.039, 14.998], [5.678, 6.778, 14.954], [7.485, 9.39, 17.712], [5.945, 6.744, 20.905], [9.445, 4.217, 21.107], [4.305, 4.525, 17.494], [6.059, 0.623, 16.951], [2.524, 8.869, 17.986], [8.013, 6.666, 11.706], [7.695, 5.331, 21.388], [7.69, 3.893, 22.918], [0.937, 5.402, 19.202], [0.694, 5.333, 21.393], [7.915, 5.774, 15.566], [3.908, 5.499, 19.138], [4.199, 2.795, 18.451], [0.263, 9.133, 17.812], [0.52, 4.217, 17.668], [9.144, 10.299, 16.871], [5.83, 8.291, 17.458], [2.441, 1.497, 20.908], [2.443, 9.469, 21.107], [10.16, 0.854, 15.438], [0.88, 0.016, 19.156], [8.633, 1.263, 14.314], [0.692, 0.083, 21.394], [5.946, 1.493, 20.908], [2.474, 1.305, 18.8], [2.44, 6.748, 20.91], [7.089, 3.154, 18.657], [4.194, 5.332, 21.389], [3.101, 0.91, 16.731], [4.196, 6.698, 22.864], [1.673, 9.806, 13.208], [9.443, 9.468, 21.102], [4.195, 3.891, 22.916], [4.231, 0.36, 19.31], [5.945, 9.466, 21.101], [5.862, 1.538, 18.847], [7.35, 0.131, 19.22], [6.812, 9.906, 14.384], [0.694, 1.451, 22.868], [1.084, 2.726, 18.668], [4.706, 0.704, 15.537], [2.444, 2.745, 22.494], [7.764, 2.383, 12.118], [7.693, 9.142, 22.918], [0.691, 9.143, 22.919], [1.092, 9.972, 16.13], [0.44, 2.632, 16.059], [2.405, 6.933, 18.643], [2.443, 7.996, 22.495], [4.195, 9.14, 22.918], [0.694, 3.893, 22.921], [3.958, 9.244, 15.637], [7.694, 1.45, 22.867], [0.708, 7.209, 17.592], [4.193, 1.449, 22.863], [2.444, 4.218, 21.105], [9.443, 1.496, 20.911], [5.944, 7.994, 22.491], [9.443, 7.994, 22.491], [5.017, 6.106, 13.383], [7.345, 1.004, 13.181], [3.63, 6.558, 16.847], [0.856, 1.691, 13.8], [8.047, 8.708, 14.565], [6.19, 6.206, 12.141], [2.416, 7.365, 12.414], [6.995, 4.245, 14.651], [8.881, 6.977, 19.444], [4.758, 7.743, 16.234], [5.912, 1.828, 13.993], [8.908, 8.276, 18.63], [9.909, 4.703, 11.18], [7.052, 10.372, 11.858], [8.031, 7.836, 16.08], [2.632, 9.744, 16.624], [8.238, 4.696, 11.146], [9.746, 9.334, 14.324], [6.361, 5.175, 17.148], [8.134, 7.219, 13.633]]}, "structure_after_r2SCAN": {"cell_angstrom": [10.5, 10.5, 28.0], "elements": "Si Si Si Si O Si O O O O O O O O Si O Si O O O O Si Si O Si O Si Si O Si O Si O O Si O O Si Si O Si O O O Si O Si O O O O O O O O Si O O O Si O O O O O O Si O O O Si O O O O Hf Hf Hf O O Hf O Hf O Hf O O Hf O O Hf Hf O O Hf Hf O O Hf Hf O O O O Hf O O Hf O Hf O O Hf O O O O O O O Hf O O O O Hf Hf O O O O O Hf Hf O O O O O O O O Hf Hf Ge Ge O O Ge O Be O Be Ge O O Be O O Be O O O O", "tags": "10110101010010101001100110010000001010010001110011011111001011010101111012222222211112211112212111111122111221212121221211121121221112221212222211111111111111111111", "positions_angstrom": [[1.95, 1.116, 12.916], [0.029, 0.477, 6.07], [7.478, 4.951, 18.134], [2.812, 1.445, 9.919], [0.359, 4.674, 5.431], [7.542, 3.35, 10.796], [9.82, 3.483, 7.453], [9.811, 5.939, 15.042], [0.684, 6.24, 7.64], [6.066, 10.201, 9.288], [0.181, 1.954, 5.418], [3.672, 9.9, 7.722], [10.137, 8.895, 11.82], [10.15, 7.222, 5.442], [4.798, 3.71, 9.376], [7.643, 7.976, 5.52], [10.375, 5.937, 9.002], [6.54, 6.491, 7.318], [8.519, 3.264, 5.15], [3.697, 0.053, 10.081], [7.872, 6.094, 19.2], [5.299, 6.483, 8.33], [2.772, 0.63, 7.121], [1.478, 4.865, 13.91], [7.248, 9.875, 10.362], [7.267, 3.893, 7.372], [9.726, 9.904, 8.591], [5.589, 3.692, 14.383], [4.418, 3.445, 7.821], [9.18, 8.419, 5.946], [9.658, 9.838, 5.271], [4.358, 3.107, 6.251], [4.987, 6.878, 5.239], [2.139, 1.494, 8.349], [0.305, 5.97, 13.794], [1.559, 10.446, 6.278], [1.975, 7.935, 11.075], [0.732, 6.16, 6.01], [6.57, 6.749, 5.73], [4.928, 7.964, 9.038], [3.713, 6.039, 5.902], [9.44, 8.628, 7.565], [3.912, 6.239, 7.506], [6.054, 3.134, 10.223], [4.577, 9.577, 9.045], [4.591, 4.637, 13.496], [8.556, 4.02, 8.327], [9.779, 0.637, 7.515], [3.206, 1.672, 13.823], [1.002, 7.535, 13.602], [2.232, 6.563, 5.509], [9.97, 5.824, 12.411], [5.22, 5.307, 9.448], [7.411, 8.287, 10.614], [8.485, 2.967, 9.541], [0.351, 9.035, 13.268], [7.074, 5.351, 5.079], [8.817, 5.601, 8.65], [3.604, 7.325, 13.193], [9.993, 3.36, 5.842], [0.328, 4.809, 10.048], [1.918, 1.393, 11.311], [3.708, 4.437, 5.554], [0.606, 9.597, 9.408], [3.584, 1.677, 6.162], [4.572, 3.33, 15.642], [7.146, 3.866, 5.748], [3.584, 2.883, 10.097], [10.127, 7.27, 9.92], [8.626, 10.332, 9.661], [0.574, 8.429, 10.534], [5.812, 2.971, 5.517], [8.788, 4.962, 17.122], [0.618, 7.11, 22.814], [7.621, 7.109, 22.807], [4.121, 0.49, 21.336], [5.87, 3.155, 22.437], [7.62, 0.492, 21.338], [5.87, 4.626, 21.044], [9.372, 7.154, 20.851], [9.369, 3.155, 22.443], [2.319, 4.58, 16.612], [2.087, 3.302, 14.977], [5.65, 7.079, 14.937], [7.417, 9.759, 17.674], [5.871, 7.153, 20.851], [9.371, 4.626, 21.052], [4.237, 4.888, 17.457], [5.993, 0.963, 16.901], [2.467, 9.245, 17.928], [7.968, 6.81, 11.717], [7.621, 5.74, 21.334], [7.616, 4.303, 22.864], [0.898, 5.772, 19.122], [0.62, 5.742, 21.339], [7.84, 6.078, 15.544], [3.846, 5.876, 19.08], [4.116, 3.166, 18.406], [0.181, 9.513, 17.77], [0.474, 4.595, 17.598], [9.064, 10.645, 16.811], [5.774, 8.643, 17.381], [2.367, 1.906, 20.854], [2.369, 9.878, 21.053], [10.104, 1.185, 15.394], [0.82, 0.407, 19.088], [8.552, 1.525, 14.312], [0.618, 0.493, 21.339], [5.872, 1.903, 20.854], [2.412, 1.696, 18.758], [2.366, 7.157, 20.856], [7.006, 3.526, 18.624], [4.12, 5.741, 21.335], [3.005, 1.281, 16.65], [4.122, 7.107, 22.809], [1.627, 10.017, 13.17], [9.369, 9.877, 21.048], [4.121, 4.3, 22.862], [4.162, 0.741, 19.248], [5.871, 9.875, 21.047], [5.791, 1.901, 18.802], [7.282, 0.514, 19.164], [6.758, 10.154, 14.3], [0.62, 1.86, 22.814], [1.006, 3.104, 18.592], [4.644, 1.029, 15.496], [2.37, 3.154, 22.439], [7.777, 2.577, 12.144], [7.619, 9.551, 22.864], [0.617, 9.552, 22.865], [1.022, 10.304, 16.066], [0.38, 2.969, 15.985], [2.348, 7.334, 18.613], [2.369, 8.405, 22.441], [4.121, 9.55, 22.863], [0.62, 4.303, 22.867], [3.886, 9.584, 15.585], [7.62, 1.86, 22.813], [0.63, 7.6, 17.572], [4.119, 1.858, 22.808], [2.37, 4.627, 21.05], [9.369, 1.906, 20.857], [5.87, 8.403, 22.437], [9.369, 8.404, 22.437], [4.971, 6.375, 13.396], [7.282, 1.208, 13.17], [3.554, 6.915, 16.789], [0.807, 1.925, 13.744], [8.007, 8.97, 14.514], [6.145, 6.38, 12.146], [2.371, 7.569, 12.469], [6.947, 4.537, 14.601], [8.821, 7.357, 19.394], [4.69, 8.087, 16.175], [5.854, 2.104, 13.933], [8.83, 8.659, 18.592], [9.87, 4.858, 11.217], [7.025, 10.612, 11.784], [7.996, 8.146, 16.045], [2.552, 10.11, 16.572], [8.203, 4.84, 11.116], [9.688, 9.604, 14.247], [6.316, 5.525, 17.096], [8.089, 7.46, 13.605]]}, "run_times": ["melt and quench of 2 cells with the learned potential PET-MAD, 64 runs (164 atoms): 3,076 to 6,267 s each on 4 vCPUs (AMD EPYC).", "r²SCAN relaxation, 128 runs (164 atoms): 103 to 547 s each on 16 vCPUs (AMD EPYC, Intel Xeon).", "HSE06 single point, 4 runs (164 atoms): 415 to 1,285 s each on 16 vCPUs (AMD EPYC, Intel Xeon)."]}